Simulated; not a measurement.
{"formula": "ScNbNi2Sn2", "space_group": "Pmn2_1", "property": "electric field gradients and quadrupole couplings", "method": {"name": "r²SCAN", "program": "our DFT code", "known_error": "In our tests on 74 crystals, 83 quadrupole couplings of various elements lay typically 10% from the measured ones, and within 25% four times in five, though small ones can be far off."}, "notes": ["The gradients are for atoms at rest. Vzz is the tensor's principal value of largest size. A coupling is the size of eQVzz/h, for the isotope's tabulated quadrupole moment Q (Stone, IAEA, INDC(NDS)-0833, 2021). A site's number counts its element's sites in the structure's order.", "Spin–orbit coupling is left out, which can move the gradients at and beside Sn. In our tests it moved some heavy elements' by next to nothing, and Bi's in Bi₂Se₃ by over half.", "The remaining notes are on the crystal's structure and ground state.", "In an intermetallic compound, boride, carbide or silicide of a transition metal, the gap in r²SCAN can be too wide as well as too narrow."], "caution": "Some of these results are doubtful; see the notes after them.", "structure": {"cell": {"a": 4.254, "b": 8.539, "c": 6.029}, "sites": [["Sc", "2a", 0, 0.1223, 0], ["Nb", "2a", 0, 0.6262, 0.0139], ["Ni", "2a", 0, 0.3844, 0.2686], ["Ni", "2a", 0, 0.8628, 0.245], ["Sn", "2a", 0, 0.1248, 0.4977], ["Sn", "2a", 0, 0.6261, 0.5162]], "relaxed_in": "r²SCAN", "starting_structure": "a calculated one from the Open Quantum Materials Database"}, "values": {"sites": {"Sc": {"Vzz_1e21_V_per_m2": 1.01, "asymmetry": 0.2, "isotope": "45Sc", "quadrupole_coupling_size_MHz": 5.4, "highest_NQR_line_MHz": 1.15}, "Nb": {"Vzz_1e21_V_per_m2": -2.2, "asymmetry": 0.29, "Vzz_axis": "at 23° to its shortest bond (to Ni)", "isotope": "93Nb", "quadrupole_coupling_size_MHz": 17.0, "highest_NQR_line_MHz": 2.82}, "Ni1": {"Vzz_1e21_V_per_m2": -1.85, "asymmetry": 0.46, "isotope": "61Ni", "quadrupole_coupling_size_MHz": 7.23, "highest_NQR_line_MHz": 3.74}, "Ni2": {"Vzz_1e21_V_per_m2": 3.31, "asymmetry": 0.33, "isotope": "61Ni", "quadrupole_coupling_size_MHz": 13.0, "highest_NQR_line_MHz": 6.6}, "Sn1": {"Vzz_1e21_V_per_m2": 2.85, "asymmetry": 0.35}, "Sn2": {"Vzz_1e21_V_per_m2": -2.88, "asymmetry": 0.14}}}, "ground_state": {"method": "r²SCAN", "program": "our DFT code", "energy_above_hull_meV_per_atom": 0, "magnetic_order": "none"}, "notes_on_the_results": {"notes": ["By Löwdin's projections, Nb's d orbitals hold 4.31 electrons, and dxy + dx²−y² − (dxz + dyz)/2 − dz² is −0.11, with z along the axis of Vzz. These counts move charge from anions to cations, so they compare only between sites with like neighbours, and to about 0.03 electron. A positive imbalance makes Vzz more positive, but uneven p orbitals, which aren't counted, often outweigh it.", "The gradient at Ni1 and Ni2 is less sure than the known error says. In our repeats of gradients over 0.3 × 10²¹ V/m² that passed our other checks, our DFT code's and VASP's sizes differed by over a quarter at 17 of 48 sites of Ni and 12 of 44 of Ir, against 4% of all others."]}, "run_times": {"this_property": ["Our DFT code, r²SCAN single point with electric field gradients (12 atoms, 180 k-points): 47 s on 4 vCPUs (Intel Xeon).", "Our DFT code, r²SCAN single point (12 atoms, 180 k-points): 56 s on 4 vCPUs (Intel Xeon).", "Together these used 6.9 vCPU-minutes."]}}